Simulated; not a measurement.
{"formula": "LiCuUS3", "space_group": "Cmcm", "property": "magnetic ground state among collinear orders", "method": {"name": "r²SCAN", "program": "dft", "known_error": "On compounds of Ce, Yb and the actinides in our tests, it told rightly whether a magnet has a net moment or is an antiferromagnet in 29 of 41, and gave moments to 30 of 43 that have no magnetic order. Its competing phases and elements may have used any of our builds. Put on one zero, their energies agreed within 0.13 meV per atom in nine of ten, but about one magnetic run in fifty ended in another state."}, "notes": ["The moments are spins alone, and a site's is that within a sphere whose radius is about 0.4 of its atom's shortest bond.", "A label such as S1 counts that element's sites, in the structure's order.", "The values with spin–orbit coupling rest on a further run, with no atom moved and the spins started along c. All the others leave it out. A small change in an actinide's spin doesn't show that the coupling matters little.", "A partly filled 5f shell has several states in r²SCAN, and a calculation can end in one that is up to 0.1 eV per atom above the lowest, with another gap and another ranking of the magnetic orders.", "The moments on uranium are the spins alone, without the orbital moment, which opposes the spin and is usually as large or larger. The real moments on uranium, and their order, may be quite different, or they may vanish.", "r²SCAN puts the filled 5f levels of uranium too high and the empty ones too low, so the real gap may be much wider than r²SCAN's.", "With spin–orbit coupling a gap in r²SCAN is usually too narrow, so it needn't be nearer the real one than the gap without."], "caution": "Some of these results are doubtful; see the notes after them.", "structure": {"cell": {"a": 3.861, "b": 12.163, "c": 10.405}, "sites": [["Li", "4c", 0, 0.2436, 0.25], ["Cu", "4c", 0, 0.524, 0.25], ["U", "4a", 0, 0, 0], ["S", "4c", 0, 0.915, 0.25], ["S", "8f", 0, 0.3596, 0.5793]], "relaxed_in": "r²SCAN", "starting_structure": "a calculated one from the Open Quantum Materials Database"}, "values": {"magnetic_order": "ferromagnetic", "kind_of_order_is_decided_in_this_method": false, "net_moment_μB_per_formula_unit": 2.0, "magnetisation_T": 0.19, "site_moments_μB": {"Cu": -0.05, "U": 1.93, "S1": -0.03, "S2": -0.04}, "with_spin_orbit": {"sizes_of_spin_moments_μB": {"U": 1.82}, "net_spin_moment_μB_per_formula_unit": 1.89}, "without_it_on_the_same_k_points": {"sizes_of_spin_moments_μB": {"U": 1.93}, "net_spin_moment_μB_per_formula_unit": 2.0}, "list_of_orders": [{"order": "parallel spins", "energy_meV_per_magnetic_atom": 0}, {"order": "spins opposed in none of the U–U pairs at 3.86 Å, none at 5.20 Å and all at 6.38 Å", "energy_meV_per_magnetic_atom": 0.2}, {"order": "spins opposed in all of the U–U pairs at 3.86 Å, none at 5.20 Å and half at 6.38 Å", "energy_meV_per_magnetic_atom": 4.4}, {"order": "spins opposed in all of the U–U pairs at 3.86 Å, half at 5.20 Å and half at 6.38 Å", "energy_meV_per_magnetic_atom": 8.1}]}, "ground_state": {"method": "r²SCAN", "program": "dft", "energy_above_hull_meV_per_atom": 31}, "notes_on_the_results": {"notes": ["By their coarse meshes of k-points, the list's energies can be several meV off.", "The magnetic order is undecided, since the lowest states are too close to rank with confidence. One of them has opposed spins and no net moment, and the values are for another.", "This is the lowest state found from ten collinear starts. The list's distances and energies, per U, are from rougher runs with fewer k-points, on the structure relaxed from parallel spins. With the full k-points, and relaxed only where that promised a gain, the best other state lies 0.2 meV per U higher. The gap depends on the order: in r²SCAN and on the same k-points, another state, with opposed spins and no net moment, has a gap that is 0.05 eV wider. The list leaves out further states, from +11.8 up."]}}